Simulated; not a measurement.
{"formula": "LaCuTeS", "space_group": "R-3m", "property": "relaxed structure and formation energy", "method": {"name": "r²SCAN+rVV10", "program": "dft"}, "notes": ["A learned potential took the relaxation's first steps, and DFT finished it. No distortion of lower symmetry was looked for, except any that an order of spins or orbitals brings, so the crystal may be unstable against one.", "The values with spin–orbit coupling rest on a further run, with no atom moved. All the others leave it out.", "The hull is built from a list of measured and predicted phases of these elements, in the same method. Most of those were relaxed by a learned potential and then loosely by DFT, which in a few left the potential's cell as it was.", "In our tests the cohesive energies of 22 transition metals missed by 0.4 eV per atom on average, and a compound carries its elements' errors in proportion.", "The formation energy is relative to double hcp La, fcc Cu, trigonal Te and orthorhombic S₈.", "r²SCAN+rVV10 puts Cu's and Ag's filled d levels too high, so such a compound's gap is typically 0.6 to 1.1 eV too narrow, and can close.", "With spin–orbit coupling a gap in r²SCAN+rVV10 is usually too narrow, so it needn't be nearer the real one than the gap without."], "structure": {"cell": {"a": 4.542, "c": 34.372}, "sites": [["La", "6c", 0, 0, 0.1103], ["Cu", "6c", 0, 0, 0.302], ["Te", "6c", 0, 0, 0.3807], ["S", "6c", 0, 0, 0.1968]], "relaxed_in": "r²SCAN+rVV10", "before_relaxation": {"source": "a calculated one from the Alexandria database", "space_group": "R-3m", "cell": {"a": 4.58, "c": 34.453}, "sites": [["La", "6c", 0, 0, 0.1109], ["Cu", "6c", 0, 0, 0.3006], ["Te", "6c", 0, 0, 0.3808], ["S", "6c", 0, 0, 0.1969]]}}, "values": {"formation_energy_eV_per_atom": -1.404, "energy_above_hull_meV_per_atom": 112, "cohesive_energy_eV_per_atom": 4.89, "band_gap_eV": 0.96, "gap_is_direct": true, "least_direct_gap_eV": 0.96, "density_g_per_cm3": 5.87, "volume_Å3_per_atom": 25.59, "magnetic_order": "none", "formation_energy_with_spin_orbit_eV_per_atom": -1.399, "band_gap_with_spin_orbit_eV": 0.84, "least_direct_gap_with_spin_orbit_eV": 0.84, "dimensions_of_bonding": 3, "is_polar": false, "nearest_neighbours_Å": {"Cu–Te": 2.68, "La–S": 2.77}, "neighbours": {"La": "4 S (3 at 2.77 and 1 at 2.97 Å) and 3 Te at 3.40 Å", "Cu": "4 Te (3 at 2.68 and 1 at 2.71 Å) [CuTe₄, with angles of 102 and 116°]", "Te": "4 Cu (3 at 2.68 and 1 at 2.71 Å) and 3 La at 3.40 Å", "S": "4 La (3 at 2.77 and 1 at 2.97 Å)"}, "shortest_distances_of_other_pairs_Å": {"Cu–Cu": 3.4, "La–Cu": 3.77}, "lowest_mixture_of_other_formulas": [{"formula": "La2TeS2", "space_group": "P-3m1", "share_of_atoms": 0.625, "formation_energy_eV_per_atom": -2.344, "structure_is_by_analogy": true}, {"formula": "Cu7Te4", "space_group": "P-3m1", "share_of_atoms": 0.344, "formation_energy_eV_per_atom": -0.071, "structure_is_from": "OQMD"}, {"formula": "Cu", "share_of_atoms": 0.031}], "energy_above_that_mixture_meV_per_atom": 85}, "measured": ["Measured on LaCuTeS (P21/c): volume 23.46 Å³/atom (153 K, diffraction)."], "notes_on_the_results": {"notes": ["Through its 3 Te and 4 S, La shares edges with 9 La and 3 Cu, and corners with 6 Cu. Through its 4 Te, Cu shares edges with 3 La and 3 Cu, and corners with 6 La and 6 Cu (Cu–Te–Cu 116°).", "The crystal lies 112 meV per atom above another structure of this formula, a measured one (COD 4322569) in space group P2_1/c. That structure has a formation energy of −1.516 eV per atom and 23.3 Å³ per atom, and is listed with 16 atoms in its primitive cell. On its own mesh of k-points, that structure's gap is 0.7 eV in r²SCAN+rVV10 (a full calculation, which looks between those k-points, may find it up to 1 eV narrower, or closed).", "No moments survive from a start with parallel spins.", "The band gap is direct, at the zone-boundary point k = (0, 0, 1.5). The valence bands are as high at a point near k = (0, 0.02, 0.78), to within 0.01 eV. Here k is in the reciprocal axes of the conventional cell."], "on_the_method": {"known_error": "On compounds with a large volume per atom in our tests, it missed measured formation enthalpies by 0.06 eV per atom and volumes by 1.7% on average. Its competing phases and elements may have used any of our builds. Put on one zero, their energies agreed within 0.13 meV per atom in nine of ten, but about one magnetic run in fifty ended in another state."}}, "run_times": {"relaxation_and_ground_state": ["The learned potential PET-MAD, first guess at the structure, which DFT may not use (8 atoms): 10 s on 4 vCPUs (AMD EPYC).", "r²SCAN+rVV10 single point, 3 runs (8 atoms): from 8 s (100 k-points) to 14 s (242 k-points) on 4 vCPUs (AMD EPYC), summing to 34 s.", "r²SCAN+rVV10 relaxation (8 atoms, 100 k-points, 6 steps): 18 s on 4 vCPUs (AMD EPYC).", "r²SCAN+rVV10 single point with band energies (8 atoms, 121 k-points, bands at 88 k-points): 8 s on 16 vCPUs (AMD EPYC).", "r²SCAN+rVV10 single point with band energies (8 atoms, 121 k-points, bands at 14 k-points): 9 s on 4 vCPUs (AMD EPYC).", "r²SCAN+rVV10+SOC single point with band energies, 2 runs (8 atoms, 100 k-points): 9 s (bands at 10 k-points) and 13 s (with a search for the band edges over many further k-points) on 16 vCPUs (AMD EPYC).", "Together these used 13 vCPU-minutes."]}}